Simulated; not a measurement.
{"formula": "PmPo", "space_group": "Fm-3m", "property": "orbital make-up of the electronic states", "method": {"name": "r²SCAN+rVV10, with Löwdin's projections of the states", "program": "our DFT code", "known_error": "In our tests on 61 crystals, our DFT code and VASP agreed within 0.05 eV on a centre and 1 point on a share nine times in ten, but another choice of orbitals often changes a share by 10 to 60% of itself, and typically moves a centre by 0.1 eV, or by 0.3 for an early metal's d and 0.7 for a metal's p."}, "notes": ["Our DFT code projects the states on free atoms' orbitals, made orthogonal by Löwdin's method, and our own script averages over energy, so counts and shares are approximate.", "A shell's centre is the mean energy of the middle 80% of its filled states, over all its element's atoms, and its marks are the means around their 10% and 90% points. Its count includes its share of the bonds, so a formally empty shell has one too.", "Energies are from the Fermi level, and states are counted down to −17 eV. A shell may have gaps between its marks, so its centre is a mean and needn't be a level. Weight in a distant band can pull a mark far out, and the centre too.", "Densities of states are of both spins, and are converged to about 5%, except beside narrow peaks and in dips. Those at the Fermi level are averaged over about 0.1 eV, so beside a steep edge they take in its tail.", "The rest of the states lies in shells that aren't named, such as most elements' outer s, or in no orbital, as between the atoms. Most metals' empty p shells aren't projected on, so their neighbours' counts and shares take in part of that weight.", "The d shell of Pm is wide enough to take in part of the neighbours' states, so its weight in the filled states and at the Fermi level can be too high.", "These states are calculated without spin–orbit coupling, which would split Po 6p.", "The remaining notes are on the crystal's structure and ground state.", "A real form can lie above another if it is made at high pressure or temperature. DFT can also misrank two forms, as r²SCAN puts rutile above anatase, and hcp Co above bcc.", "Nearly all the compounds of Po from which the hull is built are copies of like elements' compounds, so a missing competing phase is likelier than usual.", "Pm is calculated as trivalent, with its 4f electrons held in the core, so their moment and levels are left out. Its PAW file is pslibrary's, regenerated with an added f projector that was set by agreement with VASP.", "The ground state's values with spin–orbit coupling are our DFT code's without it, plus the changes that VASP finds in r²SCAN, since our DFT code can't add it with our PAW files that hold 4f electrons in the core."], "values": {"filled_shells": {"Pm 5d": {"electrons_per_atom": 2.3, "centre_eV": -3.0, "lower_mark_eV": -8.2, "upper_mark_eV": -0.2}, "Po 6p": {"electrons_per_atom": 4.4, "centre_eV": -4.23, "lower_mark_eV": -5.4, "upper_mark_eV": -3.3}}, "states_at_the_fermi_level_per_eV_per_atom": 0.63, "mean_states_per_eV_per_atom_in_ranges_from_the_fermi_level": {"−1.5 to 0 eV": 0.32, "−0.3 to 0 eV": 0.58, "0 to 0.3 eV": 0.67, "0 to 1.5 eV": 1.06}, "shares_at_the_fermi_level_percent": {"Pm 5d": 84, "Po 6p": 7, "the rest": 9}, "states_at_the_fermi_level_per_eV_per_atom_of_its_element": {"Pm 5d": 1.05, "Po 6p": 0.087}}, "structure": {"cell": {"a": 6.435}, "sites": [["Pm", "4a", 0, 0, 0], ["Po", "4b", 0.5, 0.5, 0.5]], "relaxed_in": "r²SCAN+rVV10", "starting_structure": "a measured one from the Crystallography Open Database"}, "ground_state": {"method": "r²SCAN+rVV10", "program": "our DFT code", "energy_above_hull_meV_per_atom": 36, "magnetic_order_without_4f_moments": "none"}, "notes_on_the_results": {"notes": ["Within 1.5 eV of the Fermi level the density of states, per eV and atom and averaged over about 0.1 eV, is highest (1.84) at the upper end of that range. Within 1.5 eV of the Fermi level it is lowest (0.089) at the lower end of that range.", "The remaining notes are on the crystal's structure and ground state.", "The crystal lies 36 meV per atom above another structure of this formula, one built by analogy with a form of GdTe, in space group P-6m2."]}, "run_times": {"this_property": ["Our DFT code, r²SCAN+rVV10 single point with density of states (2 atoms, 10×10×10 k-mesh, 18×18×18 k-mesh for the density of states): 11 s on 4 vCPUs (AMD EPYC)."]}}